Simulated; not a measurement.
{"material": "A free film of polar orthorhombic (Pca2₁) Hf0.5Zr0.5O2 with (111) faces, 5 layers of cations thick, with its lattice free, bare", "series": ["A free film of polar orthorhombic (Pca2₁) Hf0.5Zr0.5O2 with (111) faces, 5 layers of cations thick, bare. What changes is the strain.", "A free film of a compound in the phase polar orthorhombic (Pca2₁) with (111) faces, 5 layers of cations thick, with its lattice free, bare. What changes is the compound.", "A free film of Hf0.5Zr0.5O2 with faces that come from the fluorite cube's {111}, 5 layers of cations thick, with its lattice free, bare. What changes is the phase and its face.", "A free film of polar orthorhombic (Pca2₁) Hf0.5Zr0.5O2 with (111) faces, with its lattice free, bare. What changes is the thickness.", "A free film of polar orthorhombic (Pca2₁) Hf0.5Zr0.5O2 with (111) faces, 5 layers of cations thick, with its lattice free. What changes is what cancels the polarisation's bound charge."], "method": "Plane-wave PAW DFT in VASP 6.6.1, with static nuclei and a 600 eV cutoff, on a neutral periodic film of Zr10Hf10O40 with 14 Å of vacuum and a dipole correction. It was cut from the crystal's r²SCAN+rVV10 structure (indexed on a cell of 5.248, 5.039 and 5.061 Å at 90.0°, 90.2° and 90.0°), with a face of 7.142 × 7.275 Å at 60.9°. Hf and Zr fill alternate planes, which cross the film. Energies are on a 1×2 k-mesh that is shifted off Γ. Levels are on a 2×2 one with Γ, which can miss a band's edge, and so are HSE06's energies, as differences from r²SCAN+rVV10's. One-shot HSE06 is HSE06's energy and levels on r²SCAN+rVV10's orbitals, without self-consistency. There is no vibrational energy, substrate or electrode. It began as the film that was found at that lattice with the help of the learned potential PET-MAD, whose search is in its own record, and r²SCAN+rVV10 then relaxed its atoms and its face's cell, with steps from PET-MAD. Areas are those before that, and its bonds are compared with the crystal's with that strain undone. Every atom was free, with no symmetry. The other functionals' values are single points on that structure and on its crystal's. By our own marks, a film keeps its phase if at most a twentieth of its middle layers' bonds break, as few are new, and as vectors they lie within 0.35 Å of the crystal's on average. A bond that moves by over 1.2 Å counts as broken.", "known_errors": ["r²SCAN+rVV10's bare surface energies, as means over Wulff shapes, against 17 measured on oxides, nearly all by calorimetry on powders: 28% off on average (our mark is 25%), and 7 are too large in size; the changes between them are 79% off (mark 50%), and 37 of 49 go the right way. This missed our marks. The measurements disagree too: monoclinic ZrO2 has 3.45 J/m² by its heat of solution (Radha et al., 2009), and 1.93 by that of adsorbing water (Drazin and Castro, 2015).", "r²SCAN+rVV10's shifts of the outer atoms, against 18 from diffraction on TiO2, Al2O3, MgO and ZnO: 64% off on average (our mark is 40%), and 12 are too large in size; 16 of 18 have the right sign. This missed our marks.", "The crystals' ionisation energies in HSE06, one-shot or self-consistent, against 9 from photoemission on oxides and GaN: 7% off on average (our mark is 10%), and 3 are too large in size; the changes between them are 71% off (mark 50%), and 24 of 27 go the right way. This missed our marks.", "A search with twice the effort, from another seed, found a lower form, by over 0.02 J/m², in 0 of 40 bare films that keep their phase. The largest gain was 0.00 J/m², or 0% of their mean surface energy.", "The records give the forms so found, but a film with no such start may have missed as much.", "In PBEsol, Quantum ESPRESSO's energies for each area differ from VASP's by 1.1% on average, in 82 of our bare films.", "On average over the 306 of our bare Hf0.5Zr0.5O2 films that had both, one-shot HSE06 differs from self-consistent HSE06 by 0.2% in the energy for each area, +0.05 eV (+0.6%) in the ionisation energy and +0.13 eV (+2.4%) in the gap."], "doubts": ["Some of these results are doubtful; see the notes after them."], "thickness_at_the_crystal's_density_nm": 1.47, "r²SCAN+rVV10_phase": "Of the 53 bonds that its middle has as cut, it has broken 0, and it has made 0 new. As vectors they lie 0.10 Å from the crystal's. The coordination there is 6.6. So it keeps its phase.", "energies": {"about": "The film's energy over that of its crystal, for the area of its two faces, so it's their mean.", "excess_energy_J_per_m2": {"r²SCAN+rVV10": 1.628, "r²SCAN": 1.393, "PBEsol": 1.312, "LDA": 1.51, "one-shot HSE06": 1.257, "spread_as_percent_of_the_main_value": 23}, "the_compound's_usual_phase": "monoclinic (P2₁/c)", "the_film's_energy_over_that_phase's_crystal_meV_per_cation": {"r²SCAN+rVV10": 499.9, "r²SCAN": 449.3, "PBEsol": 426.9, "LDA": 471.1, "one-shot HSE06": 422.1}, "its_own_crystal's_part_of_that_meV_per_cation": {"r²SCAN+rVV10": 38.7, "r²SCAN": 54.6, "PBEsol": 55.2, "LDA": 43.3, "one-shot HSE06": 66.1}}, "r²SCAN+rVV10_stress": {"principal_strains_percent": [-1.06, -1.23], "energy_gained_by_freeing_the_lattice_meV_per_cation": 9.8}, "r²SCAN+rVV10_polarisation": {"the_crystal's_bound_charge_by_formal_charges": "0.87 e on each face of the cell (31 μC/cm²), positive on the bottom", "cations'_mean_shift_against_the_anions_along_x_y_and_the_normal_A": {"in_the_crystal": [0.204, -0.127, -0.16], "in_the_film's_middle": [0.198, -0.113, -0.059]}, "about_that_shift": "The film's is the crystal's, plus the mean change in each middle cation's offset from the centre of the 8 anions that are its nearest in the unstrained crystal. ", "that_shift_in_the_middle_along_the_crystal's_as_percent_of_it": 77}, "levels_eV": {"the_top's_vacuum_over_the_bottom's": {"r²SCAN+rVV10": 2.1, "r²SCAN": 2.1, "PBEsol": 1.91, "LDA": 1.92}, "about_the_edges": "Against the vacuum beside each face. The film's own edges are its last filled and first empty levels, wherever in the film they lie. The crystal's edges are those of the bulk, placed by the mean potential at the middle layers' cations, so they leave out surface states and confinement.", "the_film's_own_edges": {"r²SCAN+rVV10": {"top": {"ionisation_energy": 7.33, "electron_affinity": 4.57}, "bottom": {"ionisation_energy": 5.23, "electron_affinity": 2.47}, "gap": 2.76}, "one-shot HSE06": {"top": {"ionisation_energy": 8.07, "electron_affinity": 4.1}, "bottom": {"ionisation_energy": 5.97, "electron_affinity": 2.0}, "gap": 3.98}}, "the_crystal's_edges": {"r²SCAN+rVV10": {"top": {"ionisation_energy": 8.33, "electron_affinity": 3.78}, "bottom": {"ionisation_energy": 6.23, "electron_affinity": 1.68}, "gap": 4.55}, "one-shot HSE06": {"top": {"ionisation_energy": 9.08, "electron_affinity": 3.3}, "bottom": {"ionisation_energy": 6.98, "electron_affinity": 1.2}, "gap": 5.78}}}, "r²SCAN+rVV10_structure": {"about": "Coordinations are Hoppe's effective ones, with their weighted bond lengths. An anion's charge is Bader's, with its hydrogens'. A face's anions are those down to 1.2 Å under its outer layer of cations.", "space_group_within_0.05_A": "P1", "its_cut_leaves_two_like_faces": false, "the_crystal": {"coordination": 6.8, "bond_A": 2.139, "bader_charge_e": 2.67, "anions": ["4 O on 3 cations at 2.11 Å, -1.33 e", "4 O on 4 cations at 2.18 Å, -1.35 e"]}, "layers_of_cations_from_the_top": {"coordination": [5.7, 6.6, 6.6, 6.7, 5.7], "bond_A": [2.107, 2.125, 2.124, 2.123, 2.11], "bader_charge_e": [2.64, 2.67, 2.67, 2.67, 2.64]}, "spacings_between_them_A": [2.989, 3.0, 3.0, 2.99], "their_changes_from_the_crystal's_percent": [1.3, 1.7, 1.7, 1.4], "each_face's_anions_and_any_foreign_ones_inside": {"top": ["2 O on 2 cations at 1.99 Å, -1.25 e", "4 O on 3 cations at 2.13 Å, -1.33 e", "2 O on 4 cations at 2.19 Å, -1.34 e"], "bottom": ["1 O on 2 cations at 2.02 Å, -1.28 e", "5 O on 3 cations at 2.16 Å, -1.34 e", "2 O on 4 cations at 2.17 Å, -1.35 e"]}, "cell_A": [[7.065, -0.003, 0.0], [3.501, 6.276, 0.0], [0.0, 0.0, 28.1]], "fractional_positions": {"O": "0.2614 0.2849 0.7512; 0.7503 0.9573 0.7437; 0.3098 0.8658 0.7379; 0.7996 0.3359 0.7366; 0.1399 0.6557 0.7102; 0.6721 0.6813 0.6887; 0.1218 0.1840 0.6760; 0.5262 0.2708 0.6748; 0.9332 0.9593 0.6461; 0.4036 0.6484 0.6360; 0.9906 0.5431 0.6319; 0.4714 0.9993 0.6282; 0.8023 0.3425 0.6038; 0.3342 0.3616 0.5813; 0.7909 0.8673 0.5718; 0.1801 0.9533 0.5673; 0.5905 0.6450 0.5398; 0.0622 0.3350 0.5281; 0.6494 0.2282 0.5245; 0.1344 0.6793 0.5221; 0.4626 0.0256 0.4979; 0.9947 0.0416 0.4749; 0.4471 0.5516 0.4646; 0.8391 0.6413 0.4604; 0.2512 0.3277 0.4324; 0.7189 0.0216 0.4222; 0.3106 0.9113 0.4182; 0.7938 0.3649 0.4156; 0.1218 0.7101 0.3914; 0.6545 0.7257 0.3680; 0.1057 0.2318 0.3576; 0.5022 0.3224 0.3532; 0.9036 0.0199 0.3268; 0.3831 0.6981 0.3148; 0.9733 0.5859 0.3140; 0.4510 0.0461 0.3104; 0.7663 0.4067 0.2718; 0.3042 0.3984 0.2579; 0.7661 0.9067 0.2535; 0.1488 0.0028 0.2488", "Hf": "0.9867 0.9963 0.7159; 0.9977 0.4642 0.7114; 0.6651 0.6799 0.6116; 0.6500 0.1672 0.6088; 0.3266 0.3594 0.5038; 0.3129 0.8486 0.5010; 0.9842 0.0438 0.3976; 0.9747 0.5301 0.3942; 0.6554 0.7256 0.2940; 0.6181 0.2159 0.2861", "Zr": "0.4674 0.0362 0.7135; 0.4770 0.5483 0.7094; 0.1463 0.2153 0.6039; 0.1341 0.7070 0.6005; 0.8045 0.9010 0.4986; 0.7926 0.3939 0.4944; 0.4616 0.5842 0.3913; 0.4531 0.0768 0.3878; 0.1254 0.2563 0.2845; 0.1042 0.7749 0.2806"}}, "notes_on_the_results": {"doubts": ["By formal charges, the crystal's polarisation and any moved ions leave over 11 μC/cm² on each face. So its energy and stress include those of the field and the changed polarisation throughout it, and aren't its faces' own."]}, "run_times": ["a crystal's r²SCAN+rVV10 relaxation in VASP, with steps from PET-MAD, 2 runs (12 atoms): 255 to 281 s each on 16 vCPUs (AMD EPYC, Intel Xeon).", "a search of the faces with the learned potential PET-MAD, 2 runs (60 atoms): 336 to 589 s each on 16 vCPUs (AMD EPYC).", "a film's r²SCAN+rVV10 relaxation in VASP, with steps from PET-MAD, 4 runs (60 atoms): 711 to 1,797 s each on 16 vCPUs (AMD EPYC, Intel Xeon).", "relaxations with the learned potential PET-MAD (60 atoms): 122 s on 8 vCPUs (Intel Xeon).", "a film's single points in VASP, in r²SCAN+rVV10, r²SCAN, PBEsol and the LDA, with Bader's charges by critic2 (60 atoms): 1,403 s on 16 vCPUs (AMD EPYC).", "a film's one-shot HSE06 single point in VASP, after one in r²SCAN+rVV10 (60 atoms): 1,181 s on 16 vCPUs (AMD EPYC).", "a crystal's single points in VASP, in r²SCAN+rVV10, r²SCAN, PBEsol and the LDA, with Bader's charges by critic2 (12 atoms): 248 s on 8 vCPUs (AMD EPYC).", "a crystal's one-shot HSE06 single point in VASP, after one in r²SCAN+rVV10, 3 runs (12 atoms): 174 to 248 s each on 8 vCPUs (AMD EPYC).", "a crystal's single points in VASP, in r²SCAN+rVV10, r²SCAN, PBEsol and the LDA, with Bader's charges by critic2, 2 runs (12 atoms): 169 to 322 s each on 16 vCPUs (AMD EPYC)."]}